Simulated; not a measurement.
{"formula": "CrTh3N6", "space_group": "Cmc2_1", "property": "electric field gradients and quadrupole couplings", "method": {"name": "r²SCAN", "program": "dft", "known_error": "In our tests on 74 crystals, 83 quadrupole couplings of various elements lay typically 10% from the measured ones, and within 25% four times in five, though small ones can be far off."}, "notes": ["The gradients are for atoms at rest. Vzz is the tensor's principal value of largest size. A coupling is the size of eQVzz/h, for the isotope's tabulated quadrupole moment Q (Stone, IAEA, INDC(NDS)-0833, 2021). A site's number counts its element's sites in the structure's order.", "Spin–orbit coupling is left out, which can move the gradients at and beside Th. In our tests it moved some heavy elements' by next to nothing, and Bi's in Bi₂Se₃ by over half.", "We haven't compared a gradient at Th1 and Th2 with measurement, so the known error doesn't cover it.", "The remaining notes are on the crystal's structure and ground state.", "The gap in r²SCAN is typically 20 to 30% too narrow, by our tests."], "caution": "Some of these results are doubtful; see the notes after them.", "structure": {"cell": {"a": 9.318, "b": 11.832, "c": 5.622}, "sites": [["Cr", "4a", 0, 0.1943, 0], ["Th", "4a", 0, 0.3962, 0.422], ["Th", "8b", 0.1996, 0.1061, 0.4465], ["N", "4a", 0, 0.0578, 0.1104], ["N", "4a", 0, 0.2077, 0.689], ["N", "8b", 0.1449, 0.2563, 0.1438], ["N", "8b", 0.1594, 0.4929, 0.6889]], "relaxed_in": "r²SCAN", "starting_structure": "a calculated one from the Alexandria database"}, "values": {"sites": {"Cr": {"Vzz_1e21_V_per_m2": -4.86, "asymmetry": 0.27, "isotope": "53Cr", "quadrupole_coupling_size_MHz": 17.6, "highest_NQR_line_MHz": 8.93}, "Th1": {"Vzz_1e21_V_per_m2": -12.6, "asymmetry": 0.05, "isotope": "229Th", "quadrupole_coupling_size_MHz": 946, "highest_NQR_line_MHz": 284}, "Th2": {"Vzz_1e21_V_per_m2": 31.4, "asymmetry": 0.96, "isotope": "229Th", "quadrupole_coupling_size_MHz": 2358, "highest_NQR_line_MHz": 628}, "N1": {"Vzz_1e21_V_per_m2": -0.87, "asymmetry": 0.13, "Vzz_axis": "towards a neighbouring Cr", "isotope": "14N", "quadrupole_coupling_size_MHz": 0.429, "highest_NQR_line_MHz": 0.335}, "N2": {"Vzz_1e21_V_per_m2": 0.3, "asymmetry": 0.28, "Vzz_axis": "at 70° to its shortest bond (to Cr)", "isotope": "14N", "quadrupole_coupling_size_MHz": 0.147, "highest_NQR_line_MHz": 0.121}, "N3": {"Vzz_1e21_V_per_m2": -1.25, "asymmetry": 0.21, "Vzz_axis": "at 60° to its shortest bond (to Cr)", "isotope": "14N", "quadrupole_coupling_size_MHz": 0.619, "highest_NQR_line_MHz": 0.497}, "N4": {"Vzz_1e21_V_per_m2": -1.11, "asymmetry": 0.73, "Vzz_axis": "at 41° to its shortest bond (to Th)", "isotope": "14N", "quadrupole_coupling_size_MHz": 0.549, "highest_NQR_line_MHz": 0.512}}}, "ground_state": {"method": "r²SCAN", "program": "dft", "energy_above_hull_meV_per_atom": 0, "magnetic_order": "none"}, "notes_on_the_results": {"notes": ["By Löwdin's projections, N1's p orbital along the axis of Vzz holds 1.33 electrons, and the two across it 1.34 each on average; N3's p orbital along the axis of Vzz holds 1.36 electrons, and the two across it 1.34 each on average; N4's p orbital along the axis of Vzz holds 1.37 electrons, and the two across it 1.36 each on average. These counts move charge from anions to cations, so they compare only between sites with like neighbours, and to about 0.03 electron. In our tests an imbalance of under 0.2 electron followed the gradient poorly.", "Where the asymmetry is near 1, Vzz's sign and axis say little."]}, "run_times": {"this_property": ["r²SCAN single point with electric field gradients (20 atoms, 120 k-points): 50 s on 4 vCPUs (Intel Xeon).", "r²SCAN single point (20 atoms, 120 k-points): 74 s on 4 vCPUs (Intel Xeon).", "Together these used 8.3 vCPU-minutes."]}}